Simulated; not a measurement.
{"formula": "Zr2Ru5GeSi2", "space_group": "P4/mbm", "property": "relaxed structure and formation energy", "method": {"name": "r²SCAN", "program": "dft", "known_error": "On alloys and other crystals with few anions or none in our tests, it missed measured formation enthalpies by 0.05 eV per atom and volumes by 1.5% on average. Its competing phases and elements may have used any of our builds. Put on one zero, their energies agreed within 0.13 meV per atom in nine of ten, but about one magnetic run in fifty ended in another state."}, "notes": ["A learned potential took the relaxation's first steps, and DFT finished it. No distortion of lower symmetry was looked for, except any that an order of spins or orbitals brings, so the crystal may be unstable against one.", "The hull is built from a list of measured and predicted phases of these elements, in the same method. Most of those were relaxed by a learned potential and then loosely by DFT, which in a few left the potential's cell as it was.", "In our tests the cohesive energies of 22 transition metals missed by 0.4 eV per atom on average, and a compound carries its elements' errors in proportion.", "The states at the Fermi level are averaged over about 0.1 eV.", "A label such as Ru1 counts that element's sites, in the structure's order.", "Our list of phases has no other structure of this formula, so none was compared."], "values": {"formation_energy_eV_per_atom": -0.732, "energy_above_hull_meV_per_atom": 11, "cohesive_energy_eV_per_atom": 6.34, "band_gap_eV": 0.0, "states_at_fermi_level_per_eV_per_atom": 0.26, "unenhanced_sommerfeld_coefficient_mJ_per_K2_per_mol_of_atoms": 0.61, "density_g_per_cm3": 9.08, "volume_Å3_per_atom": 14.94, "magnetic_order": "none", "dimensions_of_bonding": 3, "is_polar": false, "nearest_neighbours_Å": {"Ru–Si": 2.34, "Ru–Ge": 2.62, "Zr–Si": 2.74}, "neighbours": {"Zr": "3 Si (1 at 2.74 and 2 at 2.96 Å), 10 Ru (2 at 2.85, 4 at 3.00 and 4 at 3.06 Å) and 2 Zr at 3.16 Å", "Ru1": "4 Si at 2.37 Å, 4 Zr at 2.85 Å and 6 Ru (4 at 2.94 and 2 at 3.16 Å)", "Ru2": "2 Si at 2.34 Å (85° apart), 2 Ge at 2.62 Å, 6 Ru at 2.94 to 3.16 Å and 4 Zr (2 at 3.00 and 2 at 3.06 Å)", "Ge": "8 Ru at 2.62 Å [cube]", "Si": "6 Ru (4 at 2.34 and 2 at 2.37 Å) and 3 Zr (1 at 2.74 and 2 at 2.96 Å)"}, "shortest_distances_of_other_pairs_Å": {"Ge–Ge": 3.16, "Si–Si": 3.16, "Zr–Ge": 3.6, "Ge–Si": 3.82}, "lowest_mixture_of_other_formulas": [{"formula": "ZrRu4Si2", "space_group": "Pnma", "share_of_atoms": 0.7, "formation_energy_eV_per_atom": -0.696, "structure_is_by_analogy": true}, {"formula": "ZrRuGe", "space_group": "Ima2", "share_of_atoms": 0.3, "formation_energy_eV_per_atom": -0.854, "structure_is_from": "the Materials Project"}], "energy_above_that_mixture_meV_per_atom": 11}, "structure": {"cell": {"a": 9.72, "c": 3.162}, "sites": [["Zr", "4g", 0.1727, 0.6727, 0], ["Ru", "2c", 0, 0.5, 0.5], ["Ru", "8j", 0.067, 0.2046, 0.5], ["Ge", "2a", 0, 0, 0], ["Si", "4g", 0.3719, 0.8719, 0]], "relaxed_in": "r²SCAN", "before_relaxation": {"source": "a calculated one from the Alexandria database", "space_group": "P4/mbm", "cell": {"a": 9.789, "c": 3.184}, "sites": [["Zr", "4g", 0.1726, 0.6726, 0], ["Ru", "2c", 0, 0.5, 0.5], ["Ru", "8j", 0.0663, 0.2042, 0.5], ["Ge", "2a", 0, 0, 0], ["Si", "4g", 0.3723, 0.8723, 0]]}}, "notes_on_the_results": {"notes": ["The formation energy is relative to ω-Zr (lower in r²SCAN than its usual form), hcp Ru, diamond Ge and diamond Si.", "The relaxed crystal is itself among the listed phases, one from Alexandria.", "No lower state came from starting with parallel or opposed spins. The first, coarse run had moments, which died in the relaxation.", "It has no gap, as the valence and conduction bands overlap, by at least 0.56 eV."]}, "run_times": {"relaxation_and_ground_state": ["The learned potential PET-MAD, first guess at the structure, which DFT may not use (20 atoms): 10 s on 4 vCPUs (AMD EPYC).", "r²SCAN single point, 6 runs (20 atoms): from 22 s (108 k-points, light settings) to 61 s (108 k-points, spin-polarised, light settings) on 4 vCPUs (Intel Xeon), summing to 3.8 min.", "r²SCAN single point, 5 runs: from 8 s (20 atoms, 288 k-points) to 26 s (40 atoms, 56 k-points, spin-polarised, light settings) on 16 vCPUs, summing to 71 s.", "r²SCAN relaxation, 2 runs (20 atoms, 126 k-points, spin-polarised, 5 steps): 16 to 17 s each on 16 vCPUs (AMD EPYC).", "r²SCAN single point with band energies, 4 runs (20 atoms, 144 k-points): from 7 s (bands at 22 k-points) to 34 s (bands at 275 k-points) on 16 vCPUs, summing to 73 s.", "Together these used 63 vCPU-minutes."]}}